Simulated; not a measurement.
{"formula": "SrMg2O3", "space_group": "Immm", "property": "lattice thermal conductivity", "of": {"temperature_K": 300}, "method": {"name": "the phonons' Boltzmann equation with three-phonon, four-phonon and isotope scattering, and wave-like tunnelling between branches, on forces from r²SCAN", "program": "The DFT code, phono3py 4.13 and FourPhonon 1.3, with our own scripts for the force constants", "known_error": "In our test of r²SCAN near 300 K on 44 crystals that are bonded in three dimensions, it lay typically 13% above single crystals' measured values and 50% above polycrystals', and one in ten was off by a factor of 2."}, "notes": ["The crystal is taken as perfectly ordered, and any mixing of its elements on one kind of site, as in a solid solution, would usually lower the conductivity, and greatly if their masses differ widely.", "The conductivity is a mean over directions, for the perfect lattice as it is at 0 K, whether or not that survives to this temperature.", "The force constants were fitted to the forces in 156 randomly displaced supercells, with Born charges found by perturbation theory with r²SCAN.", "The strongest bonds set the cubic forces' share, which says little of a loosely held atom.", "The carriers' medians are weighted by the heat that each mode carries, and that of the free path needn't be the product of the other two. These medians follow whichever modes still carry the heat, so more scattering can raise them.", "Branches are counted from the lowest at each wavevector.", "The phonons' mesh has 1,950 wavevectors, and a listed mode's share of the heat is that of all its equivalent wavevectors together. The modes nearest Γ also stand for the longer waves that the mesh misses, so their shares, and those of the lowest frequencies, depend on the mesh.", "Tunnelling between branches is in the conductivity, and is left out of the shares of the heat and of the medians.", "The grains' walls are taken to scatter every phonon. The values by axis within one grain have the bulk crystal's tunnelling.", "An element's sites are numbered in the order in which the structure lists them.", "Wavevectors q are in the reciprocal axes of the conventional cell.", "The remaining notes are on the crystal's structure and ground state.", "The gap in r²SCAN is typically 20 to 30% too narrow, by our tests."], "structure": {"cell": {"a": 3.354, "b": 4.139, "c": 10.55}, "sites": [["Sr", "2a", 0, 0, 0], ["Mg", "4i", 0, 0, 0.3104], ["O", "2c", 0.5, 0.5, 0], ["O", "4j", 0.5, 0, 0.2014]], "relaxed_in": "r²SCAN", "starting_structure": "a calculated one from the Open Quantum Materials Database"}, "values": {"conductivity_W_per_m_K": 11, "conductivity_by_axis_W_per_m_K": {"a": 10, "b": 14, "c": 9.4}, "isotopically_pure_conductivity_W_per_m_K": 11, "conductivity_in_100_nm_grains_W_per_m_K": 7.4, "conductivity_by_axis_within_one_100_nm_grain_W_per_m_K": {"a": 8.4, "b": 8.6, "c": 5.1}, "frequency_below_which_heat_is_carried_in_100_nm_grains_cm-1": {"50%": 220, "90%": 437}, "percent_of_heat_by_the_lowest_three_branches_in_100_nm_grains": 38, "lattice_thermal_diffusivity_mm2_per_s": 4.2, "isochoric_heat_capacity_MJ_per_m3_K": 2.66, "heat_carriers": {"median_free_path_nm": 12, "median_speed_km_per_s": 3.9, "median_lifetime_ps": 3.8, "percent_of_heat_capacity_that_carries_half_the_heat": 2.0}, "frequency_below_which_heat_is_carried_cm-1": {"50%": 104, "90%": 403}, "percent_of_heat_by_frequency_cm-1": {"0 to 50": 30, "50 to 100": 19, "100 to 150": 9, "150 to 200": 6, "200 to 250": 7, "250 to 300": 7, "300 to 350": 6, "350 to 400": 6, "400 to 450": 5, "450 to 500": 4, "over 500": 2}, "percent_of_heat_by_branch": {"1": 10, "2": 30, "3": 18, "4": 3, "5": 4, "6": 7, "7 to 18": 28}, "modes_that_carry_the_most_heat": [{"branch": 2, "at": "q = (0, 1/13, 0)", "equivalent_wavevectors": 2, "frequency_cm-1": 32, "speed_km_per_s": 5.0, "lifetime_ps": 390, "percent_of_heat": 9.6}, {"branch": 2, "at": "q = (0, 0, 1/5)", "equivalent_wavevectors": 2, "frequency_cm-1": 32, "speed_km_per_s": 5.0, "lifetime_ps": 320, "percent_of_heat": 7.7}, {"branch": 3, "at": "q = (0, 1/13, 1/5)", "equivalent_wavevectors": 4, "frequency_cm-1": 70, "speed_km_per_s": 7.4, "lifetime_ps": 28, "percent_of_heat": 2.7}, {"branch": 3, "at": "q = (1/15, 0, 0)", "equivalent_wavevectors": 2, "frequency_cm-1": 45, "speed_km_per_s": 6.6, "lifetime_ps": 44, "percent_of_heat": 2.1}, {"branch": 3, "at": "q = (0, 0, 1/5)", "equivalent_wavevectors": 2, "frequency_cm-1": 49, "speed_km_per_s": 7.5, "lifetime_ps": 32, "percent_of_heat": 1.8}, {"branch": 1, "at": "q = (1/15, 0, 1/5)", "equivalent_wavevectors": 4, "frequency_cm-1": 40, "speed_km_per_s": 4.2, "lifetime_ps": 40, "percent_of_heat": 1.2}, {"branch": 3, "at": "q = (0, 1/13, 0)", "equivalent_wavevectors": 2, "frequency_cm-1": 47, "speed_km_per_s": 7.3, "lifetime_ps": 20, "percent_of_heat": 1.0}, {"branch": 2, "at": "q = (1/15, 1/13, 1/5)", "equivalent_wavevectors": 8, "frequency_cm-1": 50, "speed_km_per_s": 4.3, "lifetime_ps": 18, "percent_of_heat": 1.0}], "heat_capacity_weighted_anharmonic_linewidth_percent_of_frequency": 1.9, "cubic_forces_at_classical_thermal_displacements_percent_of_harmonic": 14, "four_phonon_percent_of_heat_carrying_phonons_scattering": 9, "tunnelling_percent_of_conductivity": 3}, "ground_state": {"method": "r²SCAN", "program": "dft", "energy_above_hull_meV_per_atom": 70, "magnetic_order": "none"}, "notes_on_the_results": {"notes": ["The conductivity would be 11% higher without four-phonon scattering, and 1% lower in the relaxation-time approximation.", "Our own correction for the longest sound waves, which phono3py's mesh samples poorly, gives 13% of the conductivity.", "Tunnelling isn't calculated again for the mean values without four-phonon scattering, with one isotope of each element and in grains, but is held at 0.36 W/(m K).", "By the fitted force constants, the lowest optical mode at Γ is 113 cm⁻¹, moving the atoms mostly along a, with 52% of its kinetic energy on Sr, 25% on Mg and 24% on O (20% on O2); and the lowest mode of the waves that double the cell, at the zone-boundary point q = (0, 0, 1), is 68 cm⁻¹, moving the atoms mostly along a, with 89% of its kinetic energy on Sr.", "A separate calculation of its harmonic spectrum, by frozen waves, found no imaginary mode at its own wavevectors.", "The remaining notes are on the crystal's structure and ground state.", "The crystal's relaxation began in space group Pmmn with 12 atoms in the primitive cell, and ended within 0.03 Å of the higher symmetry of space group Immm."]}, "run_times": {"this_property": ["Drawing of randomly displaced supercells: 1 s on 4 vCPUs (Intel Xeon).", "r²SCAN single point, 160 runs: from 6 s (18 atoms, 18 k-points) to 15 s (30 atoms, 18 k-points) on 4 vCPUs (AMD EPYC), summing to 27 min.", "r²SCAN DFPT permittivity and Born charges with their ground state (6 atoms, 144 k-points, further k-points of its own for the field's response): 7 s on 4 vCPUs (Intel Xeon 6975P-C).", "phono3py and FourPhonon, phonon Boltzmann transport with three-phonon scattering and randomly sampled four-phonon processes, after a fit of force constants to given forces (6 atoms, 1,950 three-phonon q-points): 4.8 min on 16 vCPUs (AMD EPYC).", "Together these used 3.1 vCPU-hours."]}}